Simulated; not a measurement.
{"formula": "C8H11CdN9O10", "space_group": "P-1", "property": "relaxed structure and formation energy", "method": {"name": "r²SCAN+rVV10", "program": "dft", "known_error": "On molecular and organic crystals with hydrogen in our tests, none with a Hubbard U, it put 14 formation energies 0.1 eV per atom below their measured enthalpies, and made volumes 5% too small, on average. Its competing phases and elements may have used any of our builds. Put on one zero, their energies agreed within 0.13 meV per atom in nine of ten, but about one magnetic run in fifty ended in another state."}, "notes": ["The hull is built from a list of measured and predicted phases of these elements, in the same method. Most of those were relaxed by a learned potential and then loosely by DFT, which in a few left the potential's cell as it was.", "The formation energy leaves out zero-point energy, which matters with so much hydrogen, and in our tests those of compounds rich in N–H bonds lay 0.06 to 0.19 eV per atom below their measured enthalpies.", "The cohesive energy is relative to free atoms, and not to free molecules.", "An organic compound can lie far above the hull and still keep, since its bonds change only over high barriers.", "The groups are judged by their atoms' distances, and leave out bonds to metals.", "A label such as C1 counts that element's sites, in the structure's order.", "The formation energy is relative to hcp Cd, graphite, O₂ molecules, N₂ molecules and H₂ molecules.", "Our list of phases has no other structure of this formula, so none was compared.", "In a crystal of molecules, the gap in r²SCAN+rVV10 was typically 35 to 45% narrower than by G₀W₀ in our tests."], "values": {"formation_energy_eV_per_atom": -0.376, "energy_above_hull_meV_per_atom": 397, "cohesive_energy_eV_per_atom": 4.49, "band_gap_eV": 2.03, "gap_is_direct": false, "least_direct_gap_eV": 2.08, "density_g_per_cm3": 2.39, "volume_Å3_per_atom": 9.03, "magnetic_order": "none", "covalent_groups_of_non_metals_per_formula_unit": {"C6HN3O8": 1, "CH5N3O": 2}, "dimensions_of_bonding": 0, "is_polar": false, "nearest_neighbours_Å": {"N–H": 1.01, "C–H": 1.08, "O–N": 1.23, "C–O": 1.24, "C–C": 1.37, "Cd–O": 2.34}, "neighbours": {"Cd": "6 O at 2.34 to 2.60 Å and 2 N at 2.35 and 2.36 Å", "C1, C5 and C6": "2 C at 1.37 to 1.46 Å and 1 N at 1.41 to 1.43 Å", "C2": "1 H at 1.08 Å and 2 C at 1.37 and 1.39 Å (C–C–C 121°)", "C3 and C8": "1 O at 1.24 to 1.26 Å and 2 C at 1.44 to 1.46 Å", "C4 and C7": "1 O at 1.25 to 1.26 Å and 2 N at 1.34 to 1.36 Å", "O1 and O3": "1 C at 1.25 to 1.26 Å and 1 Cd at 2.37 to 2.38 Å (C–O–Cd 111 to 113°)", "O2": "1 C at 1.26 Å and 2 Cd at 2.34 and 2.45 Å", "O4, O6, O8 and O9": "1 N at 1.23 to 1.25 Å", "O5 and O7": "1 N at 1.25 to 1.26 Å and 1 Cd at 2.47 to 2.60 Å (N–O–Cd 128 to 130°)", "O10": "1 C at 1.24 Å", "N1, N5 and N7": "2 O at 1.23 to 1.26 Å (119 to 122° apart) and 1 C at 1.41 to 1.43 Å", "N2 and N6": "2 H at 1.02 Å (106 to 108° apart), 1 N at 1.40 Å and 1 Cd at 2.35 to 2.36 Å (N–N–Cd 109 to 111°)", "N3 and N9": "2 H at 1.01 to 1.02 Å (119 to 120° apart) and 1 C at 1.34 Å", "N4 and N8": "1 H at 1.02 Å, 1 C at 1.36 Å and 1 N at 1.40 Å (C–N–N 119°)", "H1": "1 C at 1.08 Å", "H2 and H6": "1 N at 1.02 Å, facing 1 O at 2.31 to 2.37 Å (N–H···O 116 to 142°)", "H3, H5, H8 and H10": "1 N at 1.02 Å, facing 1 O at 1.78 to 1.94 Å (N–H···O 142 to 175°)", "H4": "1 N at 1.02 Å, facing 1 O at 2.77 Å (N–H···O 119°, beyond van der Waals contact)", "H7, H9 and H11": "1 N at 1.01 to 1.02 Å, facing 1 O at 2.07 to 2.15 Å (N–H···O 137 to 165°)"}, "lowest_mixture_of_other_formulas": [{"formula": "NH4HCO3", "space_group": "Pccn", "share_of_atoms": 0.513, "formation_energy_eV_per_atom": -0.965, "structure_is_from": "the Materials Project"}, {"formula": "N2", "space_group": "P4_2/mnm", "share_of_atoms": 0.154, "formation_energy_eV_per_atom": -0.047, "structure_is_from": "the Materials Project"}, {"formula": "CdCO3", "space_group": "R-3c", "share_of_atoms": 0.128, "formation_energy_eV_per_atom": -1.547, "structure_is_from": "the Materials Project"}, {"formula": "C3H3O3N3", "space_group": "C2/c", "share_of_atoms": 0.103, "formation_energy_eV_per_atom": -0.711, "structure_is_from": "the Materials Project"}, {"formula": "C", "share_of_atoms": 0.103}], "energy_above_that_mixture_meV_per_atom": 397}, "structure": {"cell": {"a": 7.549, "b": 9.955, "c": 10.395, "alpha": 114.64, "beta": 94.34, "gamma": 93.71}, "sites": [["Cd", "2i", 0.0137, 0.033, 0.3213], ["C", "2i", -0.0024, 0.6276, 0.2307], ["C", "2i", 0.0581, 0.5237, 0.8346], ["C", "2i", 0.0955, 0.2708, 0.6578], ["C", "2i", 0.1442, 0.3442, 0.353], ["C", "2i", 0.2129, 0.5808, 0.8057], ["C", "2i", 0.2677, 0.33, 0.6439], ["C", "2i", 0.3172, 0.1747, 0.8643], ["C", "2i", 0.3375, 0.4857, 0.7194], ["O", "2i", 0.004, 0.29, 0.38], ["O", "2i", 0.0299, 0.139, 0.5814], ["O", "2i", 0.1611, 0.1463, 0.8852], ["O", "2i", 0.1546, 0.8142, 0.9558], ["O", "2i", 0.2086, 0.8123, 0.2408], ["O", "2i", 0.2482, 0.583, 0.1151], ["O", "2i", 0.3159, 0.1104, 0.4545], ["O", "2i", 0.3744, 0.7973, 0.8301], ["O", "2i", 0.4566, 0.7367, 0.4196], ["O", "2i", 0.4885, 0.5346, 0.7102], ["N", "2i", 0.158, 0.6771, 0.1951], ["N", "2i", 0.1901, 0.1049, 0.1785], ["N", "2i", 0.2054, 0.4882, 0.4225], ["N", "2i", 0.2401, 0.2588, 0.2492], ["N", "2i", 0.2507, 0.7394, 0.8675], ["N", "2i", 0.2924, 0.9507, 0.6527], ["N", "2i", 0.3797, 0.2321, 0.556], ["N", "2i", 0.3948, 0.0793, 0.7524], ["N", "2i", 0.4188, 0.301, 0.9504], ["H", "2i", 0.0236, 0.4006, 0.0929], ["H", "2i", 0.1334, 0.0803, 0.0779], ["H", "2i", 0.1308, 0.5597, 0.4922], ["H", "2i", 0.3027, 0.052, 0.167], ["H", "2i", 0.3182, 0.5276, 0.3963], ["H", "2i", 0.3121, 0.9387, 0.5529], ["H", "2i", 0.3326, 0.8605, 0.6648], ["H", "2i", 0.3618, 0.3011, 0.2376], ["H", "2i", 0.3639, 0.3754, 0.0326], ["H", "2i", 0.462, 0.6694, 0.0749], ["H", "2i", 0.5223, 0.1027, 0.7366]], "relaxed_in": "r²SCAN+rVV10", "before_relaxation": {"source": "a measured one from the Crystallography Open Database", "space_group": "P-1", "cell": {"a": 7.729, "b": 10.047, "c": 10.55, "alpha": 114.94, "beta": 91.85, "gamma": 95.63}, "sites": [["Cd", "2i", 0.0091, 0.0375, 0.3301], ["C", "2i", 0.0004, 0.6273, 0.2323], ["C", "2i", 0.0555, 0.5239, 0.8347], ["C", "2i", 0.0936, 0.2726, 0.659], ["C", "2i", 0.1427, 0.3444, 0.3527], ["C", "2i", 0.211, 0.5814, 0.8065], ["C", "2i", 0.2626, 0.3344, 0.6448], ["C", "2i", 0.3094, 0.1696, 0.8578], ["C", "2i", 0.3319, 0.4887, 0.7182], ["O", "2i", 0.0045, 0.2906, 0.3816], ["O", "2i", 0.0314, 0.139, 0.5833], ["O", "2i", 0.1543, 0.1386, 0.8751], ["O", "2i", 0.1589, 0.8139, 0.9573], ["O", "2i", 0.2135, 0.8137, 0.2451], ["O", "2i", 0.252, 0.5858, 0.1197], ["O", "2i", 0.3141, 0.119, 0.4535], ["O", "2i", 0.3758, 0.7987, 0.8319], ["O", "2i", 0.4658, 0.7302, 0.4198], ["O", "2i", 0.4814, 0.539, 0.7075], ["N", "2i", 0.1624, 0.6787, 0.1985], ["N", "2i", 0.1876, 0.1043, 0.1846], ["N", "2i", 0.2041, 0.4879, 0.4171], ["N", "2i", 0.2386, 0.2586, 0.2498], ["N", "2i", 0.2527, 0.7407, 0.8696], ["N", "2i", 0.2916, 0.9495, 0.6467], ["N", "2i", 0.3742, 0.2383, 0.5539], ["N", "2i", 0.3899, 0.0798, 0.7462], ["N", "2i", 0.4082, 0.2937, 0.9472], ["H", "2i", 0.0143, 0.4121, 0.0995], ["H", "2i", 0.1275, 0.0782, 0.0992], ["H", "2i", 0.1469, 0.5495, 0.4832], ["H", "2i", 0.2847, 0.0552, 0.1696], ["H", "2i", 0.3017, 0.5208, 0.3934], ["H", "2i", 0.316, 0.9367, 0.5578], ["H", "2i", 0.3221, 0.8694, 0.6592], ["H", "2i", 0.33, 0.2983, 0.2246], ["H", "2i", 0.3639, 0.3569, 0.0214], ["H", "2i", 0.4828, 0.6882, 0.0684], ["H", "2i", 0.5, 0.1024, 0.7364]]}}, "measured": ["Measured at 183 K: a = 7.729 Å, b = 10.047 Å, c = 10.550 Å, α = 114.94°, β = 91.85° and γ = 95.63° (Tong et al., CrystEngComm, 2020; COD 7241238). The relaxed volume is 4.5% smaller. In the measured cell, the relaxed fractional coordinates put every atom but H within 0.11 Å of its measured place, and every H within 0.28 Å. A measured place of H is often rough, above all where it was found with X-rays, which hardly see H and put it too near the atom that it is bonded to."], "notes_on_the_results": {"notes": ["DFT reaches this structure both by itself and after a learned potential has taken the relaxation's first steps. No distortion of lower symmetry was looked for, except any that an order of spins or orbitals brings, so the crystal may be unstable against one.", "Through its 6 O, Cd shares an edge with 1 Cd. That count leaves out C and N.", "The strongest bonds, judged by their lengths, form separate Cd₂C₁₆O₂₀N₁₈H₂₂ groups, and the shortest contact between those is O–H at 1.78 Å. Between atoms other than H it is O–N at 2.68 Å.", "No moments survive from a start with parallel spins.", "The band gap is indirect, from the zone-boundary point k = (0.5, 0.5, −0.5) to Γ. The least direct gap lies at the zone-boundary point k = (0.5, 0.5, −0.5). Here k is in the reciprocal axes of the conventional cell."]}, "run_times": {"relaxation_and_ground_state": ["The learned potential PET-MAD, first guess at the structure, which DFT may not use (78 atoms): 64 s on 4 vCPUs (AMD EPYC).", "r²SCAN+rVV10 single point, 2 runs (78 atoms, 12 k-points, spin-polarised): 31 to 33 s each on 16 vCPUs (Intel Xeon).", "r²SCAN+rVV10 relaxation, 5 runs (78 atoms): from 21 s (18 k-points, 2 steps) to 61 s (12 k-points, 19 steps) on 16 vCPUs, summing to 3.5 min.", "r²SCAN+rVV10 single point with band energies, 3 runs (78 atoms, 18 k-points): from 27 s (bands at 30 k-points) to 60 s (bands at 65 k-points) on 16 vCPUs (Intel Xeon), summing to 2.0 min.", "Together these used 1.8 vCPU-hours."]}}